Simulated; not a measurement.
{"formula": "Mn3Co5", "space_group": "Cmmm", "property": "magnetic ground state among collinear orders", "method": {"name": "r²SCAN", "program": "dft", "known_error": "On metals of V to Ni other than oxides and halides in our tests, it told rightly whether a magnet has a net moment or is an antiferromagnet in 82 of 96, made strong magnets' net moments 14% too large on average, and gave moments to 13 of 22 that have no magnetic order. Its competing phases and elements may have used one too. Put on one zero, their energies agreed within 0.13 meV per atom in nine of ten, but about one magnetic run in fifty ended in another state."}, "notes": ["The moments are spins alone, and a site's is that within a sphere whose radius is about 0.4 of its atom's shortest bond.", "A label such as Mn1 counts that element's sites, in the structure's order.", "The polarisation is averaged over about 0.1 eV.", "Moments that are too large can reverse the polarisation's sign, as they do in iron.", "r²SCAN puts the magnetic metals Cr, Fe and Co too low in energy beside many of their compounds, so one that has been made can seem unstable, most of all where that element is among its competing phases.", "In our tests r²SCAN made most magnetic metals' net moments too large, a few by over half. A weak moment can be several times too large, and even a large one may not be real.", "r²SCAN's large moments on Mn made several metals' volumes over 5% too large in our tests."], "caution": "Some of these results are doubtful; see the notes after them.", "structure": {"cell": {"a": 5.707, "b": 8.064, "c": 4.033}, "sites": [["Mn", "2a", 0, 0, 0], ["Mn", "4j", 0, 0.2455, 0.5], ["Co", "2b", 0.5, 0, 0], ["Co", "4e", 0.25, 0.25, 0], ["Co", "4h", 0.2601, 0, 0.5]], "relaxed_in": "r²SCAN", "starting_structure": "a calculated one from the Alexandria database"}, "values": {"magnetic_order": "ferromagnetic", "kind_of_order_is_decided_in_this_method": true, "net_moment_μB_per_formula_unit": 18.09, "magnetisation_T": 2.27, "site_moments_μB": {"Mn1": 3.26, "Mn2": 3.19, "Co1": 2.22, "Co2": 1.71, "Co3": 1.75}, "spin_polarisation_at_fermi_level_percent": 58, "list_of_orders": [{"order": "parallel spins", "energy_meV_per_magnetic_atom": 0}, {"order": "spins opposed in none of the Co1–Co3 pairs at 2.44 Å, none of the Co2–Mn2 pairs at 2.47 Å, all of the Co2–Mn1 pairs at 2.47 Å and none of the Co3–Mn2 pairs at 2.47 Å", "energy_meV_per_magnetic_atom": 116}, {"order": "spins opposed in half of the Co1–Co3 pairs at 2.44 Å, half of the Co2–Mn2 pairs at 2.47 Å, none of the Co2–Mn1 pairs at 2.47 Å and none of the Co3–Mn2 pairs at 2.47 Å", "energy_meV_per_magnetic_atom": 160}, {"order": "spins opposed in all of the Co1–Co3 pairs at 2.44 Å, none of the Co2–Mn2 pairs at 2.47 Å, none of the Co2–Mn1 pairs at 2.47 Å and none of the Co3–Mn2 pairs at 2.47 Å", "energy_meV_per_magnetic_atom": 181}]}, "ground_state": {"method": "r²SCAN", "program": "dft", "energy_above_hull_meV_per_atom": 18}, "notes_on_the_results": {"notes": ["By their coarse meshes of k-points, the list's energies can be several meV off.", "This is the lowest state found from 42 collinear starts. The list's distances and energies, per Mn or Co atom, are from rougher runs with fewer k-points, on the structure relaxed from parallel spins. With the two compared states relaxed and with the full k-points, the best other state lies 101 meV per Mn or Co atom higher. The list leaves out further states, from +209 up."]}}